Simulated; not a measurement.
{"formula": "Bi3Al5O12", "space_group": "Ia-3d", "property": "point defect", "of": {"defect": "O vacancy"}, "method": {"name": "r²SCAN supercell at one k-point, searched from several starting structures in PBEsol, corrected for its size, and set against HSE06's band edges", "program": "VASP 6.6.1, with our DFT code for the band edges and the permittivity, and pydefect 0.10.1 for the correction", "known_error": "Seven anion vacancies' levels were 0.6 eV from measured ones on average; formation energies were 0.5 eV off for Schottky and Frenkel pairs, nearly all in halides, and a like calculation of neutral oxygen vacancies was 0.8 eV off."}, "notes": ["Only the nearest neighbours are listed, so longer bonds may be left out. In such a compound of Bi, HSE06's gap may be too wide as well as too narrow, and the levels' depths err with it. The edges' error also passes into the formation energies of charged states, and of those with a shallow or localised carrier.", "The remaining notes are on the crystal's structure and ground state.", "With spin–orbit coupling a gap in r²SCAN is usually too narrow, so it needn't be nearer the real one than the gap without."], "caution": "Some of these results are doubtful; see the notes after them.", "values": {"host_band_gap_eV": 4.36, "stable_charges": [2, 0, -2], "further_charges_may_be_stable": true, "transition_levels": [{"charges": "+2/0", "above_valence_band_eV": 2.49, "below_conduction_band_eV": 1.87}, {"charges": "0/-2", "above_valence_band_eV": 3.34, "below_conduction_band_eV": 1.02}], "formation_energy_with_fermi_level_at_valence_band_top_eV": {"+2": -1.41, "+1": 1.3, "0": 3.57, "-1": 7.08, "-2": 10.26}, "formation_energy_with_fermi_level_in_mid_gap_eV": 2.95, "growth_for_these_energies": {"favours_the_defect": "most", "chemical_potentials_from_elements_at_0_K_eV": {"O": -2.14}, "in_equilibrium_with": ["the phases into which the crystal would decompose, in its place", "elemental Bi", "solid Bi₂O₃ from the Materials Project"]}, "opposite_growth": {"chemical_potentials_from_elements_at_0_K_eV": {"O": -1.1}, "in_equilibrium_with": ["the phases into which the crystal would decompose, in its place", "O₂ gas at 1000 K and 1 bar"], "adds_to_formation_energy_eV": 1.04}, "capture_of_a_carrier": {"charge_before": 0, "captures": "hole", "zero_phonon_line_eV": 2.27, "relaxation_energy_eV": 1.08, "mean_phonon_energy_meV": 47, "huang_rhys_factor": 22.9, "classical_barrier_to_nonradiative_capture_eV": 0.33, "emission_peak_if_radiative_eV": 1.2, "emission_width_at_300_K_eV": 0.62}}, "structure": {"cell": {"a": 12.269}, "sites": [["Bi", "24c", 0.125, 0, 0.25], ["Al", "16a", 0, 0, 0], ["Al", "24d", 0.375, 0, 0.25], ["O", "96h", 0.0343, 0.0464, 0.6468]], "relaxed_in": "r²SCAN", "starting_structure": "a calculated one from the Alexandria database"}, "ground_state": {"method": "r²SCAN", "program": "our DFT code", "energy_above_hull_meV_per_atom": 59, "magnetic_order": "none"}, "notes_on_the_results": {"notes": ["Charges from +2 to −4 were calculated, in a supercell of 80 atoms whose images lie 10.6 Å apart. There, at one mean-value k-point, away from Γ, VASP relaxed 20 defect structures with PBEsol, and then, with r²SCAN, the best at each charge that the defect held. A relaxation stops, often at its first step in the second functional, once it is predicted to gain under 4 meV more in the first or 8 meV in the second, and that gain is counted. One that runs out of steps may have up to 50 meV left. The size correction (after Kumagai and Oba) uses a static permittivity of 35.", "Aligned by the mean electrostatic potential, HSE06's valence-band top lies 0.57 eV below r²SCAN's, and its conduction-band bottom 0.14 eV above r²SCAN's, whose gap is 3.65 eV with the supercell's settings. These values leave out spin–orbit coupling, which narrows the ground state's gap by 0.53 eV. Unless it is said below, a deep level stays put while those edges move, so its depth changes by that edge's shift.", "The level (+2/0) takes more than one electron at once (negative U), and there the charge +1 lies 0.22 eV higher. The level (0/−2) takes more than one electron at once (negative U), and there the charge −1 lies 0.17 eV higher.", "At a charge of +2, one Al atom nearby moves 1.0 Å away from the site, and then has 4 O at 1.73 to 1.90 Å. At a charge of 0, its 2 nearest Al (at first 1.78 to 1.93 Å away) move by up to 0.2 Å outwards. At a charge of −2, its 2 nearest Al (at first 1.78 to 1.93 Å away) move about 0.2 Å outwards. At a charge of −3, with one unpaired electron and 54% of the atoms' spin on one Bi, its 2 nearest Al (at first 1.78 to 1.93 Å away) move about 0.25 Å outwards. At a charge of −4, its 2 nearest Al (at first 1.78 to 1.93 Å away) move about 0.2 Å outwards.", "These energies put the crystal 59 meV per atom above its competing phases of other formulas, so it is taken as level with them, which narrows the chemical potentials' range or fixes them.", "At a charge of 0 the defect can capture a hole from the valence-band top, which frees 2.27 eV. The atoms then move, by 5.2 amu^½ Å in mass-weighted distance, and give 1.08 eV to phonons, so the emission peaks at 1.20 eV. Of that relaxation, 0.39 eV is the correction for the cell's size, mostly for the ions' polarisation beyond it. The motion and its forces are only those within the cell. By the forces that set off that motion, the phonons' mean energy is 47 meV, and so the Huang–Rhys factor is 23. That makes the band 0.53 eV wide at half its height in the cold, and 0.62 eV at 300 K. The two states' parabolas cross 0.33 eV up, which is the classical barrier to capture without light. Any error in HSE06's gap passes into these energies. This capture is at the level (+1/0), 2.27 eV above the valence-band top and 2.09 eV below the conduction-band bottom. That isn't among the levels above, since the state at a charge of +1 misses being stable by 0.22 eV where it comes nearest. In that state, with one unpaired electron and 48% of the atoms' spin on one Bi, one Al and one O, its 2 nearest Al (at first 1.78 to 1.93 Å away) move about 0.2 Å outwards. Stiff modes rule the phonons' mean energy, so the Huang–Rhys factor is a lower bound. In our tests in GaN, this method's emission peaks were 0.15 to 0.9 eV too low.", "At a charge of −3 or −4 the defect has more electrons than its kind usually holds. The extra electrons may be trapped on the host's atoms beside it, and no run shows whether they would be lower if trapped far away.", "A charge more negative than −2 would be unusual for this defect, and isn't counted. Whether a charge more negative than −2 is stable isn't known, since that turns on an energy that this method can't give.", "These numbers aren't settled, and are only for information. With the Fermi level at the valence-band top, the formation energy came out at 14.14 eV at a charge of −3 and 18.08 eV at −4. Counted from the valence-band top, the runs put the level (−2/−3) at 3.88 eV and the level (−3/−4) at 3.94 eV.", "O₂ is taken as no richer than at 1000 K and 1 bar, and all else is at 0 K. With the Fermi level less than 0.71 eV above the valence-band top its energy is below zero, so it would form until it had pushed the Fermi level back. No growth is in equilibrium with so unstable a crystal. Its own atoms' chemical potentials are on average 0.06 eV higher than those that are used, and one element's may be many times that, which would shift the formation energies, but not the levels.", "The remaining notes are on the crystal's structure and ground state.", "The ground state's band edges weren't searched for again with spin–orbit coupling, so its gap with that may be too wide.", "Without spin–orbit coupling, a wide gap in r²SCAN of an oxide of Bi is typically within about 10% of the measured edge of absorption."]}, "run_times": {"this_property": ["Our DFT code, r²SCAN single point (80 atoms, 3×3×3 k-mesh): 10 s on 16 vCPUs (AMD EPYC).", "Our DFT code, HSE06 single point (80 atoms, 2×2×2 k-mesh): 2.2 min on 32 vCPUs (AMD EPYC).", "Our DFT code, r²SCAN single point with band energies (80 atoms, 3×3×3 k-mesh, bands at 4 k-points): 12 s on 16 vCPUs (AMD EPYC).", "Our DFT code, r²SCAN DFPT Γ-point phonons, permittivity and Born charges with their ground state (80 atoms, 3×3×3 k-mesh, further k-points of its own for the field's response): 4.6 min on 16 vCPUs (AMD EPYC).", "pydefect, finite-size charge corrections, 24 runs: 1 to 3 s each on 4 vCPUs, summing to 53 s.", "Its runs, timed or not, include those on the perfect crystal, and any on an element, but not those behind its hull of competing phases."]}}